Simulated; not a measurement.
{"formula": "LiAl(PO4)(OH)", "space_group": "P-1", "property": "the electronic and static permittivities, Born charges and optical vibrations at Γ", "method": {"name": "the dielectric response, starting from the crystal as relaxed in PBE0", "program": "our DFT code", "run_in": "PBE0", "as_run": ["Our DFT code calculated the response to a field and the vibrations at Γ by perturbation theory in PBE0, for the relaxed crystal. The force constants come from a coarser k-mesh than usual, and are corrected by the change that r²SCAN shows between the two."], "by_quantity": ["birefringence: PBE0, of the electrons alone, at long wavelengths; in size", "refractive index: PBE0, of the electrons alone, at long wavelengths"], "in_general": "Perturbation theory gives the electronic permittivity and, except in most magnets, the Born charges. Where it can't take the ground state's functional, another stands in. Harmonic vibrations give the ions' part. Against measurements, r²SCAN's electronic permittivity was typically 5% off (HSE06's 2%), at worst 31% high or 66% low, and the top frequency 3%. Across 120 crystals, r²SCAN's static permittivity was typically 4% off below 20, and 21% above. Our DFT code gives the electrons' response and force constants. A repeat uses VASP. Our own scripts take slopes where runs give only forces or Berry phases, impose symmetry and sum rules, find the modes, and apply Gonze and Lee's formulas."}, "notes": ["Our DFT code calculated the response to a field and the vibrations at Γ by perturbation theory in PBE0, for the relaxed crystal. The force constants come from a coarser k-mesh than usual, and are corrected by the change that r²SCAN shows between the two."], "structure": {"cell": {"a": 5.035, "b": 5.194, "c": 7.05, "alpha": 106.55, "beta": 109.28, "gamma": 97.89}, "sites": [["Li", "2i", 0.25, 0.6082, 0.1825], ["Al", "1a", 0, 0, 0], ["Al", "1b", 0, 0, 0.5], ["H", "2i", 0.3389, 0.0687, 0.3456], ["P", "2i", 0.3259, 0.6422, 0.7669], ["O", "2i", 0.1238, 0.6754, 0.8912], ["O", "2i", 0.1382, 0.9582, 0.2742], ["O", "2i", 0.2626, 0.7931, 0.6064], ["O", "2i", 0.301, 0.3336, 0.6598], ["O", "2i", 0.3557, 0.2412, 0.0752]], "relaxed_in": "PBE0", "starting_structure": "a measured one from the Crystallography Open Database"}, "values": {"electronic_permittivity": 2.59, "static_permittivity": 7.0, "refractive_index": 1.609, "birefringence": 0.029, "lowest_optical_vibration_at_Γ_in_cm⁻¹": 140, "highest_vibration_at_Γ_without_the_longitudinal_shift_in_cm⁻¹": 3611, "highest_vibration_at_Γ_with_the_longitudinal_shift_in_cm⁻¹": 3635}, "notes_on_the_results": {"notes": ["Electronic permittivity ε∞, with the ions held: principal values of 2.55, 2.58 and 2.64, with a mean of 2.59. Well below the gap and above the vibrations, the mean gives a refractive index of 1.609, and the birefringence is 0.029.", "Born charges in e, as means over directions, with their range over an element's sites: Li +1.10, Al +3.14 to +3.25, H +0.54, P +3.47, O −1.72 to −1.49.", "Static permittivity, with the ions free and the cell held: principal values of 6.59, 6.91 and 7.43, with a mean of 6.98. Of the 4.39 that the ions add to the mean, 0.61 comes from the vibration at 449 cm⁻¹ (kinetic energy 46% Al, 38% O and 13% Li), 0.51 from that at 468 cm⁻¹ (63% O and 24% Al) and 0.38 from that at 371 cm⁻¹ (65% Al and 24% O). The lowest vibration that adds 0.1 or more is at 194 cm⁻¹ (70% O and 18% Li), and adds 0.19. The polar vibrations' mean frequency, weighted by what each adds and taken over inverse squares, is 369 cm⁻¹.", "Optical vibrations at Γ, without the longitudinal shift, run from 140 to 3611 cm⁻¹, and number 51. The lowest one's kinetic energy is 88% O and 10% P, and the highest one's 94% H. With the field that a long polar wave brings, the highest frequency in any direction is 3635 cm⁻¹."]}, "run_times": {"this_calculation": ["Our DFT code, PBE0 DFPT Γ-point phonons with their ground state (18 atoms, 36 k-points): 23 min on 16 vCPUs (AMD EPYC).", "Our DFT code, r²SCAN DFPT Γ-point phonons with their ground state, 2 runs (18 atoms): 49 s (36 k-points) and 77 s (72 k-points) on 16 vCPUs (AMD EPYC).", "Our DFT code, PBE0 single point (18 atoms, 18 k-points): 6 s on 16 vCPUs (AMD EPYC).", "Our DFT code, PBE0 DFPT permittivity and Born charges with their ground state (18 atoms, 18 k-points): 64 s on 16 vCPUs (AMD EPYC).", "Together these used 7.0 vCPU-hours."]}}